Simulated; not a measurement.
{"formula": "Sr2CuO2Br2", "space_group": "I4/mmm", "property": "permittivity and refractive index", "units": {}, "notes": ["The starting structure is a calculated one from the Materials Project, with 7 atoms in the primitive cell.", "The ground states with a U are in r²SCAN+U+rVV10 (U = 3 eV on Cu).", "Each ground state has the lowest of a few collinear magnetic orders, which needn't be the real crystal's.", "A method without structure_from relaxed the crystal itself. Its time sums all of its runs on this crystal, with any search of magnetic orders. A method with structure_from starts from that ground state, whose runs its time leaves out, and so does one with relaxed_again_from, which then relaxes the crystal by its own method. Runs on elements and free atoms, which many crystals share, are mostly left out too. Machines differ, so like runs' times can differ severalfold. K-points are counted before symmetry."], "calculated": {"meta-GGAs": [{"method": "r²SCAN+D3, with HSE06's ε∞", "program": "our DFT code", "structure_from": "r²SCAN+D3", "calculation": "the dielectric response", "magnetic_order_of_its_ground_state": "antiferromagnetic", "values": {"static permittivity": 8.66}, "details": {"static permittivity": "a mean over directions, with 8.86 along a and 8.24 along c of the calculated I4/mmm cell"}, "vCPU_hours": 15, "longest_run": "Our DFT code, r²SCAN+D3 finite-difference Γ-point phonons with their ground state (14 atoms, 120 k-points, spin-polarised): 15 min on 16 vCPUs (AMD EPYC)", "time_is_shared_with": ["HSE06"]}, {"method": "r²SCAN+D4, with HSE06's ε∞", "program": "our DFT code", "structure_from": "r²SCAN+D4", "calculation": "the dielectric response", "magnetic_order_of_its_ground_state": "antiferromagnetic", "values": {"static permittivity": 8.51}, "details": {"static permittivity": "a mean over directions, with 8.87 along a and 7.78 along c of the calculated I4/mmm cell"}, "vCPU_hours": 16, "longest_run": "Our DFT code, HSE06 DFPT permittivity and Born charges with their ground state (14 atoms, 36 k-points, spin-polarised): 8.3 min on 32 vCPUs (AMD EPYC)", "time_is_shared_with": ["HSE06"]}, {"method": "r²SCAN+rVV10 with independent particles and r²SCAN+rVV10's gap", "program": "our DFT code", "structure_from": "r²SCAN+rVV10", "calculation": "an absorption spectrum", "magnetic_order_of_its_ground_state": "antiferromagnetic", "qualified_as": {"electronic permittivity": "a mean over directions", "refractive index": "at long wavelengths; a mean over directions", "birefringence": "at long wavelengths; in size"}, "values": {"electronic permittivity": 5.55, "refractive index": 2.36, "birefringence": 0.5}, "vCPU_hours": 1.5, "longest_run": "Our DFT code, r²SCAN+rVV10 single point with independent-particle optics (14 atoms, 189 k-points, 73 empty bands, spin-polarised): 5.2 min on 16 vCPUs (Intel Xeon)"}, {"method": "r²SCAN+rVV10, with HSE06's ε∞", "program": "our DFT code", "structure_from": "r²SCAN+rVV10", "calculation": "the dielectric response", "magnetic_order_of_its_ground_state": "antiferromagnetic", "values": {"static permittivity": 8.64}, "details": {"static permittivity": "a mean over directions, with 8.81 along a and 8.3 along c of the calculated I4/mmm cell"}, "vCPU_hours": 19, "longest_run": "Our DFT code, r²SCAN+rVV10 finite-difference Γ-point phonons with their ground state (14 atoms, 120 k-points, spin-polarised): 23 min on 16 vCPUs (AMD EPYC)", "time_is_shared_with": ["HSE06"]}, {"method": "r²SCAN, with HSE06's ε∞", "program": "our DFT code", "structure_from": "r²SCAN", "calculation": "the dielectric response", "magnetic_order_of_its_ground_state": "antiferromagnetic", "values": {"static permittivity": 8.25}, "details": {"static permittivity": "a mean over directions, with 8.85 along a and 7.05 along c of the calculated I4/mmm cell"}, "vCPU_hours": 19, "longest_run": "Our DFT code, HSE06 DFPT permittivity and Born charges with their ground state (14 atoms, 32 k-points, spin-polarised): 14 min on 32 vCPUs (Intel Xeon)", "time_is_shared_with": ["HSE06"]}], "functionals with a Hubbard U": [{"method": "PBEsol+U", "program": "our DFT code", "relaxed_again_from": "r²SCAN+rVV10", "calculation": "the dielectric response", "magnetic_order_of_its_ground_state": "antiferromagnetic", "qualified_as": {"static permittivity": "on the crystal relaxed again in that, with a U of 7 eV on Cu", "electronic permittivity": "on the crystal relaxed again in that, with a U of 7 eV on Cu", "refractive index": "of the electrons alone, at long wavelengths, on the crystal relaxed again in that, with a U of 7 eV on Cu", "birefringence": "of the electrons alone, at long wavelengths, on the crystal relaxed again in that, with a U of 7 eV on Cu; in size"}, "values": {"static permittivity": 10.5, "electronic permittivity": 5.35, "refractive index": 2.31, "birefringence": 0.421}, "details": {"static permittivity": "a mean over directions, with 11.2 along a and 9.24 along c of the calculated I4/mmm cell", "electronic permittivity": "a mean over directions, with 5.98 along a and 4.1 along c of the calculated I4/mmm cell", "refractive index": "a mean over directions, with 2.44 along a and 2.02 along c of the calculated I4/mmm cell"}, "vCPU_hours": 9.5, "longest_run": "Our DFT code, PBEsol+U DFPT Γ-point phonons, permittivity and Born charges with their ground state (14 atoms, 120 k-points, 640-point k-mesh for the field's response in a reduced basis, spin-polarised): 33 min on 16 vCPUs (AMD EPYC)"}, {"method": "r²SCAN+U+rVV10 with independent particles and r²SCAN+U+rVV10's gap", "program": "our DFT code", "structure_from": "r²SCAN+U+rVV10", "calculation": "an absorption spectrum", "magnetic_order_of_its_ground_state": "antiferromagnetic", "qualified_as": {"electronic permittivity": "a mean over directions", "refractive index": "at long wavelengths; a mean over directions", "birefringence": "at long wavelengths; in size"}, "values": {"electronic permittivity": 4.61, "refractive index": 2.15, "birefringence": 0.22}, "vCPU_hours": 0.88, "longest_run": "Our DFT code, r²SCAN+U+rVV10 single point with independent-particle optics (14 atoms, 160 k-points, 73 empty bands, spin-polarised): 3.1 min on 16 vCPUs (AMD EPYC)"}, {"method": "r²SCAN+U+rVV10, with HSE06's ε∞", "program": "our DFT code", "structure_from": "r²SCAN+U+rVV10", "calculation": "the dielectric response", "magnetic_order_of_its_ground_state": "antiferromagnetic", "values": {"static permittivity": 8.76}, "details": {"static permittivity": "a mean over directions, with 8.86 along a and 8.56 along c of the calculated I4/mmm cell"}, "vCPU_hours": 13, "longest_run": "Our DFT code, r²SCAN+U+rVV10 finite-difference Γ-point phonons with their ground state (14 atoms, 75 k-points, spin-polarised): 16 min on 16 vCPUs (AMD EPYC)", "time_is_shared_with": ["HSE06"]}], "hybrid functionals": [{"method": "HSE06", "program": "our DFT code", "structure_from": "r²SCAN+rVV10", "calculation": "the dielectric response", "magnetic_order_of_its_ground_state": "antiferromagnetic", "qualified_as": {"electronic permittivity": "on the structure from r²SCAN+rVV10", "refractive index": "on the structure from r²SCAN+rVV10, of the electrons alone, at long wavelengths", "birefringence": "on the structure from r²SCAN+rVV10, of the electrons alone, at long wavelengths; in size"}, "values": {"electronic permittivity": 3.97, "refractive index": 1.99, "birefringence": 0.122}, "details": {"electronic permittivity": "a mean over directions, with 4.13 along a and 3.65 along c of the calculated I4/mmm cell", "refractive index": "a mean over directions, with 2.03 along a and 1.91 along c of the calculated I4/mmm cell"}, "vCPU_hours": 5.5, "longest_run": "Our DFT code, HSE06 DFPT permittivity and Born charges with their ground state (14 atoms, 36 k-points, spin-polarised): 8.9 min on 32 vCPUs (AMD EPYC)", "time_is_shared_with": ["r²SCAN+rVV10, with HSE06's ε∞"]}, {"method": "HSE06", "program": "our DFT code", "structure_from": "HSE06", "calculation": "the dielectric response", "magnetic_order_of_its_ground_state": "antiferromagnetic", "qualified_as": {"refractive index": "of the electrons alone, at long wavelengths", "birefringence": "of the electrons alone, at long wavelengths; in size"}, "values": {"static permittivity": 7.77, "electronic permittivity": 3.62, "refractive index": 1.9, "birefringence": 0.18}, "details": {"static permittivity": "a mean over directions, with 8.82 along a and 5.69 along c of the calculated I4/mmm cell", "electronic permittivity": "a mean over directions, with 3.84 along a and 3.17 along c of the calculated I4/mmm cell", "refractive index": "a mean over directions, with 1.96 along a and 1.78 along c of the calculated I4/mmm cell"}, "vCPU_hours": 23, "longest_run": "Our DFT code, HSE06 DFPT Γ-point phonons with their ground state (14 atoms, 15 k-points, spin-polarised): 33 min on 32 vCPUs (Intel Xeon)"}, {"method": "HSE06", "program": "our DFT code", "structure_from": "r²SCAN", "calculation": "the dielectric response", "magnetic_order_of_its_ground_state": "antiferromagnetic", "qualified_as": {"electronic permittivity": "on the structure from r²SCAN", "refractive index": "on the structure from r²SCAN, of the electrons alone, at long wavelengths", "birefringence": "on the structure from r²SCAN, of the electrons alone, at long wavelengths; in size"}, "values": {"electronic permittivity": 3.81, "refractive index": 1.95, "birefringence": 0.145}, "details": {"electronic permittivity": "a mean over directions, with 4 along a and 3.44 along c of the calculated I4/mmm cell", "refractive index": "a mean over directions, with 2 along a and 1.85 along c of the calculated I4/mmm cell"}, "vCPU_hours": 8.4, "longest_run": "Our DFT code, HSE06 DFPT permittivity and Born charges with their ground state (14 atoms, 32 k-points, spin-polarised): 14 min on 32 vCPUs (Intel Xeon)", "time_is_shared_with": ["r²SCAN, with HSE06's ε∞"]}, {"method": "HSE06", "program": "our DFT code", "structure_from": "r²SCAN+D3", "calculation": "the dielectric response", "magnetic_order_of_its_ground_state": "antiferromagnetic", "qualified_as": {"electronic permittivity": "on the structure from r²SCAN+D3", "refractive index": "on the structure from r²SCAN+D3, of the electrons alone, at long wavelengths", "birefringence": "on the structure from r²SCAN+D3, of the electrons alone, at long wavelengths; in size"}, "values": {"electronic permittivity": 3.96, "refractive index": 1.99, "birefringence": 0.123}, "details": {"electronic permittivity": "a mean over directions, with 4.12 along a and 3.64 along c of the calculated I4/mmm cell", "refractive index": "a mean over directions, with 2.03 along a and 1.91 along c of the calculated I4/mmm cell"}, "vCPU_hours": 3.9, "longest_run": "Our DFT code, HSE06 DFPT permittivity and Born charges with their ground state (14 atoms, 36 k-points, spin-polarised): 6.6 min on 32 vCPUs (AMD EPYC)", "time_is_shared_with": ["r²SCAN+D3, with HSE06's ε∞"]}, {"method": "HSE06", "program": "our DFT code", "structure_from": "r²SCAN+D4", "calculation": "the dielectric response", "magnetic_order_of_its_ground_state": "antiferromagnetic", "qualified_as": {"electronic permittivity": "on the structure from r²SCAN+D4", "refractive index": "on the structure from r²SCAN+D4, of the electrons alone, at long wavelengths", "birefringence": "on the structure from r²SCAN+D4, of the electrons alone, at long wavelengths; in size"}, "values": {"electronic permittivity": 3.9, "refractive index": 1.98, "birefringence": 0.131}, "details": {"electronic permittivity": "a mean over directions, with 4.07 along a and 3.56 along c of the calculated I4/mmm cell", "refractive index": "a mean over directions, with 2.02 along a and 1.89 along c of the calculated I4/mmm cell"}, "vCPU_hours": 5.1, "longest_run": "Our DFT code, HSE06 DFPT permittivity and Born charges with their ground state (14 atoms, 36 k-points, spin-polarised): 8.3 min on 32 vCPUs (AMD EPYC)", "time_is_shared_with": ["r²SCAN+D4, with HSE06's ε∞"]}, {"method": "HSE06", "program": "our DFT code", "structure_from": "r²SCAN+U+rVV10", "calculation": "the electrons' response", "magnetic_order_of_its_ground_state": "antiferromagnetic", "qualified_as": {"electronic permittivity": "on the structure from r²SCAN+U+rVV10", "refractive index": "on the structure from r²SCAN+U+rVV10, of the electrons alone, at long wavelengths", "birefringence": "on the structure from r²SCAN+U+rVV10, of the electrons alone, at long wavelengths; in size"}, "values": {"electronic permittivity": 3.97, "refractive index": 1.99, "birefringence": 0.121}, "details": {"electronic permittivity": "a mean over directions, with 4.13 along a and 3.65 along c of the calculated I4/mmm cell", "refractive index": "a mean over directions, with 2.03 along a and 1.91 along c of the calculated I4/mmm cell"}, "vCPU_hours": 5.1, "longest_run": "Our DFT code, HSE06 DFPT permittivity and Born charges with their ground state (14 atoms, 24 k-points, spin-polarised): 8.9 min on 32 vCPUs (Intel Xeon)"}, {"method": "HSEsol", "program": "our DFT code", "structure_from": "HSEsol", "calculation": "the dielectric response", "magnetic_order_of_its_ground_state": "antiferromagnetic", "qualified_as": {"refractive index": "of the electrons alone, at long wavelengths", "birefringence": "of the electrons alone, at long wavelengths; in size"}, "values": {"static permittivity": 8.36, "electronic permittivity": 3.96, "refractive index": 1.99, "birefringence": 0.142}, "details": {"static permittivity": "a mean over directions, with 8.8 along a and 7.49 along c of the calculated I4/mmm cell", "electronic permittivity": "a mean over directions, with 4.15 along a and 3.59 along c of the calculated I4/mmm cell", "refractive index": "a mean over directions, with 2.04 along a and 1.89 along c of the calculated I4/mmm cell"}, "vCPU_hours": 14, "longest_run": "Our DFT code, HSEsol DFPT permittivity and Born charges with their ground state (14 atoms, 36 k-points, spin-polarised): 15 min on 32 vCPUs (AMD EPYC)"}, {"method": "PBE0", "program": "our DFT code", "structure_from": "PBE0", "calculation": "the dielectric response", "magnetic_order_of_its_ground_state": "antiferromagnetic", "qualified_as": {"refractive index": "of the electrons alone, at long wavelengths", "birefringence": "of the electrons alone, at long wavelengths; in size"}, "values": {"static permittivity": 7.72, "electronic permittivity": 3.6, "refractive index": 1.9, "birefringence": 0.173}, "details": {"static permittivity": "a mean over directions, with 8.73 along a and 5.69 along c of the calculated I4/mmm cell", "electronic permittivity": "a mean over directions, with 3.81 along a and 3.17 along c of the calculated I4/mmm cell", "refractive index": "a mean over directions, with 1.95 along a and 1.78 along c of the calculated I4/mmm cell"}, "vCPU_hours": 14, "longest_run": "Our DFT code, PBE0 DFPT Γ-point phonons with their ground state (14 atoms, 15 k-points, spin-polarised): 16 min on 32 vCPUs (AMD EPYC)"}, {"method": "r²SCAN+rVV10 with independent particles and HSE06's gap", "program": "our DFT code", "structure_from": "r²SCAN+rVV10", "calculation": "an absorption spectrum", "magnetic_order_of_its_ground_state": "antiferromagnetic", "qualified_as": {"electronic permittivity": "a mean over directions"}, "values": {"electronic permittivity": 4.03}, "vCPU_hours": 1.8, "longest_run": "Our DFT code, r²SCAN+rVV10 single point with independent-particle optics (14 atoms, 189 k-points, 73 empty bands, spin-polarised): 3.6 min on 16 vCPUs (AMD EPYC)", "time_is_shared_with": ["r²SCAN+rVV10 with independent particles and HSE06's gap, at 589 nm", "r²SCAN+rVV10 with independent particles and HSE06's gap, at long wavelengths"]}, {"method": "r²SCAN+rVV10 with independent particles and HSE06's gap, at 589 nm", "program": "our DFT code", "structure_from": "r²SCAN+rVV10", "calculation": "an absorption spectrum", "magnetic_order_of_its_ground_state": "antiferromagnetic", "qualified_as": {"refractive index": "a mean over directions", "birefringence": "in size"}, "values": {"refractive index": 2.1, "birefringence": 0.327}, "vCPU_hours": 1.8, "longest_run": "Our DFT code, r²SCAN+rVV10 single point with independent-particle optics (14 atoms, 189 k-points, 73 empty bands, spin-polarised): 3.6 min on 16 vCPUs (AMD EPYC)", "time_is_shared_with": ["r²SCAN+rVV10 with independent particles and HSE06's gap", "r²SCAN+rVV10 with independent particles and HSE06's gap, at long wavelengths"]}, {"method": "r²SCAN+rVV10 with independent particles and HSE06's gap, at long wavelengths", "program": "our DFT code", "structure_from": "r²SCAN+rVV10", "calculation": "an absorption spectrum", "magnetic_order_of_its_ground_state": "antiferromagnetic", "qualified_as": {"refractive index": "a mean over directions", "birefringence": "in size"}, "values": {"refractive index": 2.01, "birefringence": 0.227}, "vCPU_hours": 1.8, "longest_run": "Our DFT code, r²SCAN+rVV10 single point with independent-particle optics (14 atoms, 189 k-points, 73 empty bands, spin-polarised): 3.6 min on 16 vCPUs (AMD EPYC)", "time_is_shared_with": ["r²SCAN+rVV10 with independent particles and HSE06's gap", "r²SCAN+rVV10 with independent particles and HSE06's gap, at 589 nm"]}, {"method": "r²SCAN+U+rVV10 with independent particles and HSE06's gap", "program": "our DFT code", "structure_from": "r²SCAN+U+rVV10", "calculation": "an absorption spectrum", "magnetic_order_of_its_ground_state": "antiferromagnetic", "qualified_as": {"electronic permittivity": "a mean over directions"}, "values": {"electronic permittivity": 3.93}, "vCPU_hours": 1.7, "longest_run": "Our DFT code, r²SCAN+U+rVV10 single point with independent-particle optics (14 atoms, 160 k-points, 73 empty bands, spin-polarised): 4.6 min on 16 vCPUs (AMD EPYC)", "time_is_shared_with": ["r²SCAN+U+rVV10 with independent particles and HSE06's gap, at 589 nm", "r²SCAN+U+rVV10 with independent particles and HSE06's gap, at long wavelengths"]}, {"method": "r²SCAN+U+rVV10 with independent particles and HSE06's gap, at 589 nm", "program": "our DFT code", "structure_from": "r²SCAN+U+rVV10", "calculation": "an absorption spectrum", "magnetic_order_of_its_ground_state": "antiferromagnetic", "qualified_as": {"refractive index": "a mean over directions", "birefringence": "in size"}, "values": {"refractive index": 2.06, "birefringence": 0.204}, "vCPU_hours": 1.7, "longest_run": "Our DFT code, r²SCAN+U+rVV10 single point with independent-particle optics (14 atoms, 160 k-points, 73 empty bands, spin-polarised): 4.6 min on 16 vCPUs (AMD EPYC)", "time_is_shared_with": ["r²SCAN+U+rVV10 with independent particles and HSE06's gap", "r²SCAN+U+rVV10 with independent particles and HSE06's gap, at long wavelengths"]}, {"method": "r²SCAN+U+rVV10 with independent particles and HSE06's gap, at long wavelengths", "program": "our DFT code", "structure_from": "r²SCAN+U+rVV10", "calculation": "an absorption spectrum", "magnetic_order_of_its_ground_state": "antiferromagnetic", "qualified_as": {"refractive index": "a mean over directions", "birefringence": "in size"}, "values": {"refractive index": 1.98, "birefringence": 0.138}, "vCPU_hours": 1.7, "longest_run": "Our DFT code, r²SCAN+U+rVV10 single point with independent-particle optics (14 atoms, 160 k-points, 73 empty bands, spin-polarised): 4.6 min on 16 vCPUs (AMD EPYC)", "time_is_shared_with": ["r²SCAN+U+rVV10 with independent particles and HSE06's gap", "r²SCAN+U+rVV10 with independent particles and HSE06's gap, at 589 nm"]}], "GW and the Bethe–Salpeter equation": [{"method": "r²SCAN+U+rVV10 with independent particles and G₀W₀'s gap", "program": "Our DFT code; VASP 6.6.1", "structure_from": "r²SCAN+U+rVV10", "calculation": "an absorption spectrum", "magnetic_order_of_its_ground_state": "antiferromagnetic", "qualified_as": {"electronic permittivity": "a mean over directions"}, "values": {"electronic permittivity": 4.21}}, {"method": "r²SCAN+U+rVV10 with independent particles and G₀W₀'s gap, at 589 nm", "program": "Our DFT code; VASP 6.6.1", "structure_from": "r²SCAN+U+rVV10", "calculation": "an absorption spectrum", "magnetic_order_of_its_ground_state": "antiferromagnetic", "qualified_as": {"refractive index": "a mean over directions", "birefringence": "in size"}, "notes": ["A shift to G₀W₀'s gap, with no excitons to draw the absorption back down, tends to make the index and its dispersion too low, most where the gap is wide."], "values": {"refractive index": 2.21, "birefringence": 0.338}}, {"method": "r²SCAN+U+rVV10 with independent particles and G₀W₀'s gap, at long wavelengths", "program": "Our DFT code; VASP 6.6.1", "structure_from": "r²SCAN+U+rVV10", "calculation": "an absorption spectrum", "magnetic_order_of_its_ground_state": "antiferromagnetic", "qualified_as": {"refractive index": "a mean over directions", "birefringence": "in size"}, "notes": ["A shift to G₀W₀'s gap, with no excitons to draw the absorption back down, tends to make the index and its dispersion too low, most where the gap is wide."], "values": {"refractive index": 2.05, "birefringence": 0.167}}]}, "without_a_value": [{"methods": ["the dielectric response, on HSE06+D3 in our DFT code"], "why": "It ran, and gave no value of this that we count. Its report says: Permittivity: no result. Its electrons found their state only from a start with a U, so the response's own runs could settle in another."}, {"methods": ["the dielectric response, on B3LYP in our DFT code"], "why": "It ran, and gave no value of this that we count. Its report says: This tool's values are printed only as calculated, and are too unsure to count as results. The response to a field didn't converge with the k-points of our usual mesh, and a run on a finer one gave no result. "}, {"methods": ["the dielectric response, on r²SCANh in our DFT code"], "why": "It ran, and gave no value of this that we count. Its report says: A magnet's response isn't set up here in r²SCANh."}, {"methods": ["the dielectric response, on r²SCAN0 in our DFT code"], "why": "It ran, and gave no value of this that we count. Its report says: A magnet's response isn't set up here in r²SCAN0."}, {"methods": ["the dielectric response, on LDA in our DFT code"], "why": "Our set-up doesn't run it: A permittivity needs an insulator, and this crystal has no gap, or almost none. That goes by its ground state in LDA, and not by the real crystal."}, {"methods": ["the dielectric response, on PBEsol in our DFT code"], "why": "Our set-up doesn't run it: A permittivity needs an insulator, and this crystal has no gap, or almost none. That goes by its ground state in PBEsol, and not by the real crystal."}, {"methods": ["the dielectric response, on RPBE in our DFT code"], "why": "Our set-up doesn't run it: A permittivity needs an insulator, and this crystal has no gap, or almost none. That goes by its ground state in RPBE, and not by the real crystal."}, {"methods": ["the dielectric response, on revPBE in our DFT code"], "why": "Our set-up doesn't run it: A permittivity needs an insulator, and this crystal has no gap, or almost none. That goes by its ground state in revPBE, and not by the real crystal."}, {"methods": ["the dielectric response, on BLYP in our DFT code"], "why": "Our set-up doesn't run it: A permittivity needs an insulator, and this crystal has no gap, or almost none. That goes by its ground state in BLYP, and not by the real crystal."}, {"methods": ["the dielectric response, on revPBE+D3 in our DFT code"], "why": "Our set-up doesn't run it: A permittivity needs an insulator, and this crystal has no gap, or almost none. That goes by its ground state in revPBE+D3, and not by the real crystal."}, {"methods": ["the dielectric response, on PBE in our DFT code"], "why": "Our set-up doesn't run it: A permittivity needs an insulator, and this crystal has no gap, or almost none. That goes by its ground state in PBE, and not by the real crystal."}, {"methods": ["the dielectric response, on PBE+D3 in our DFT code"], "why": "Our set-up doesn't run it: A permittivity needs an insulator, and this crystal has no gap, or almost none. That goes by its ground state in PBE+D3, and not by the real crystal."}, {"methods": ["the electrons' response (functional: pbesol)"], "why": "It ran, and gave no value of this that we count. Its report says: Electronic permittivity: no result. In PBEsol this magnet came out with no gap, or almost none. Its states weren't searched in that functional, so that needn't be the lowest."}, {"methods": ["the electrons' response (functional: r2scan)"], "why": "Our set-up doesn't run it: The response to a field isn't set up here in r²SCAN for a magnet."}]}